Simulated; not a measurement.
{"formula": "YNiGa4", "space_group": "Cmcm", "property": "Raman spectrum", "method": {"name": "harmonic modes at Γ, from force constants by perturbation theory in r²SCAN", "program": "The DFT code, with our own scripts for the modes and their symmetries", "known_error": "In our tests on 8 metals, half of 23 measured Raman lines were met within 2.1%, but three were 13 to 15% off."}, "notes": ["The lines' areas aren't calculated.", "The k-points can move a metal's low modes far: in our tests a denser mesh raised one by half in one metal, and made a large imaginary one real in another."], "caution": "Some of these results are doubtful; see the notes after them.", "values": {"lines_allowed_by_symmetry": 15, "strongest_line_cm-1": null, "strongest_line_percent_of_area": null, "strongest_line_efficiency_1e-9_per_cm_per_sr": null, "total_efficiency_1e-9_per_cm_per_sr": null, "lines": [{"frequency_cm-1": 73, "symmetry": "B3g", "kinetic_energy_and_motion": "Y 57%, Ga 41%"}, {"frequency_cm-1": 91, "symmetry": "B1g", "kinetic_energy_and_motion": "Ga 62%, Ni 20%, Y 18%"}, {"frequency_cm-1": 107, "symmetry": "Ag", "kinetic_energy_and_motion": "Y 45%, Ga 36%, Ni 19%"}, {"frequency_cm-1": 113, "symmetry": "B3g", "kinetic_energy_and_motion": "Ga 83%, Ni 16%"}, {"frequency_cm-1": 115, "symmetry": "B1g", "kinetic_energy_and_motion": "Ga 86%"}, {"frequency_cm-1": 125, "symmetry": "B3g", "kinetic_energy_and_motion": "Ga 83%"}, {"frequency_cm-1": 140, "symmetry": "Ag", "kinetic_energy_and_motion": "Ga 81%"}, {"frequency_cm-1": 145, "symmetry": "B1g", "kinetic_energy_and_motion": "Y 69%, Ni 25%"}, {"frequency_cm-1": 171, "symmetry": "B2g", "kinetic_energy_and_motion": "Ga 100%"}, {"frequency_cm-1": 174, "symmetry": "B3g", "kinetic_energy_and_motion": "Ga 71%, Y 27%"}, {"frequency_cm-1": 176, "symmetry": "Ag", "kinetic_energy_and_motion": "Ga 41%, Y 38%, Ni 22%"}, {"frequency_cm-1": 225, "symmetry": "Ag", "kinetic_energy_and_motion": "Ga 88%"}, {"frequency_cm-1": 236, "symmetry": "B3g", "kinetic_energy_and_motion": "Ni 78%, Ga 22%"}, {"frequency_cm-1": 240, "symmetry": "B1g", "kinetic_energy_and_motion": "Ni 48%, Ga 46%"}, {"frequency_cm-1": 280, "symmetry": "Ag", "kinetic_energy_and_motion": "Ga 55%, Ni 45%"}], "optical_modes_by_where_symmetry_allows_them": {"Raman": "5Ag + 4B1g + B2g + 5B3g", "infrared": "6B1u + 6B2u + 4B3u", "neither Raman nor infrared": "2Au"}}, "structure": {"cell": {"a": 4.06, "b": 15.184, "c": 6.543}, "sites": [["Y", "4c", 0, 0.3815, 0.25], ["Ni", "4c", 0, 0.7242, 0.25], ["Ga", "4a", 0, 0, 0], ["Ga", "4c", 0, 0.5717, 0.25], ["Ga", "8f", 0, 0.1865, 0.0524]], "relaxed_in": "r²SCAN", "starting_structure": "a calculated one from the Materials Project"}, "ground_state": {"method": "r²SCAN", "program": "dft", "energy_above_hull_meV_per_atom": 8, "magnetic_order": "none"}, "notes_on_the_results": {"notes": ["In r²SCAN the crystal has no gap, so any laser would be in resonance.", "A separate calculation of its harmonic spectrum, by frozen waves, found no imaginary mode at its own wavevectors."]}, "run_times": {"this_property": ["r²SCAN DFPT Γ-point phonons with their ground state (12 atoms, 480 k-points): 34 min on 16 vCPUs (AMD EPYC)."]}}